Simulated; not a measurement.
{"formula": "MgSn(SO4)3", "space_group": "R3c", "property": "effective masses", "method": {"name": "r²SCAN without spin–orbit coupling or phonons, as the bare bands' conductivity masses, averaged over each edge's carriers at 300 K", "program": "The DFT code and BoltzTraP2 26.3.1", "known_error": "We have no test on bands as narrow as its holes', whose masses depend strongly on the functional, and whose real carriers often hop as small polarons, while in our tests the electrons' masses of 12 semiconductors were 8% off HSE06's."}, "notes": ["A carrier's mass is the harmonic mean over directions.", "The distance to the next band is the least at one k-point, among the states within 0.1 eV of the edge.", "The remaining notes are on the crystal's structure and ground state.", "The gap in r²SCAN is typically 20 to 30% too narrow, by our tests."], "values": {"electron_mass_mₑ": 0.53, "electron_masses_by_direction_mₑ": {"in the ab plane": 0.52, "along c": 0.54}, "electron_density_of_states_mass_mₑ": 0.52, "effective_density_of_conduction_states_at_300_K_per_cm3": 9.4e+18, "conduction_bottom_at": "Γ", "distance_to_the_next_conduction_band_eV": 2.32, "hole_mass_mₑ": 3.0, "hole_masses_by_direction_mₑ": {"in the ab plane": 2.3, "along c": 8.7}, "hole_density_of_states_mass_mₑ": 3.1, "effective_density_of_valence_states_at_300_K_per_cm3": 1.4e+20, "valence_top_at": "Γ", "distance_to_the_next_valence_band_eV": 0.01}, "structure": {"cell": {"a": 8.653, "c": 21.857}, "sites": [["Mg", "6a", 0, 0, -0.0047], ["Sn", "6a", 0, 0, 0.208], ["S", "18b", -0.004, 0.2895, 0.1026], ["O", "18b", 0.0249, 0.1915, 0.7677], ["O", "18b", 0.0038, 0.1944, 0.0496], ["O", "18b", 0.1523, 0.4502, 0.8268], ["O", "18b", 0.1534, 0.4625, 0.109]], "relaxed_in": "r²SCAN", "starting_structure": "a calculated one from the Materials Project"}, "ground_state": {"method": "r²SCAN", "program": "dft", "energy_above_hull_meV_per_atom": 0, "magnetic_order": "none"}, "run_times": {"this_property": ["r²SCAN single point with band energies, 5 runs (34 atoms, 3×3×3 k-mesh): from 16 s (bands at 19 k-points) to 94 s (bands at 320 k-points) on 16 vCPUs (AMD EPYC), summing to 4.6 min.", "BoltzTraP2, band interpolation and Boltzmann transport (34 atoms, 8 bands, 177 irreducible k-points): 4 s on 4 vCPUs (AMD EPYC).", "Together these used 74 vCPU-minutes."]}}